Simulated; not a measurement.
{"property": "binding of a point defect to a dislocation", "host": "AlN", "host_structure": "wurtzite", "dislocation": "threading screw (c-type) dislocation", "burgers_vector": "[0001], 4.98 Å long", "line": "[0001]", "form": "a bonding from a further search", "defect": "Cd in place of Al", "series": ["Substitutes for Al, and its vacancy, at the threading screw (c-type) dislocation in AlN, by defect", "Cd in place of Al at the dislocations of AlN, by dislocation"], "definition": "The defect's energy in the perfect crystal less that at its best place found at the core, each over the same cell without it, so that a positive value means attraction. The defect is defined by the atoms added and removed, and may take any shape. The main value has the Fermi level at the middle of each method's own gap, and on each side the charge that HSE06 makes stable there, among those found. The cores' own bands keep their filling.", "cell": "A periodic cell of 672 atoms, 10.0 Å long along the line, has two straight dislocations of opposite sign. Each lies 19 Å from the nearest other, and the cell was strained to cancel its mean stress, except along the line. One dislocation takes the defect.", "method": "Plane-wave PAW DFT in our DFT code, at 0 K, with no vibrations or spin–orbit coupling. Every run has a cutoff of 330 eV (the middle of its fade, and below the program's default for many elements) and Gaussian smearing of 0.01 eV. r²SCAN relaxed the structures, at its own lattice. The values in HSE06 and a dielectric-dependent r²SCAN hybrid (23.6% exact exchange, which is 1/ε∞ in r²SCAN) are single points on those. Each supercell's energy follows our DFT code's search for lower electronic states, magnetic ones included. The reference is a perfect supercell of 672 atoms with the same length along the line. Forces are under 0.02 eV/Å, at the k-point (¼, ¼, ¼). Charged cells have Kumagai and Oba's correction, with r²SCAN's static permittivity (a mean of 8.2), and the two cells are aligned by the potential at the atoms farthest from the cores. A charge counts only where our own test finds its carriers bound to the defect, and not spread through the cell or along a core. A carrier that only a hybrid's own relaxation would trap is missed.", "search": "At the core the learned potential PET-MAD made 62 relaxations, from unlike sites and from random leaps. At each charge of the main search another learned potential relaxed 42 starts. DFT relaxed 23 structures: the lowest of those and some sites picked for their strain or bonding, and at other charges its own lowest and some with a bond opened. The perfect crystal was searched likewise, with 6 in DFT.", "known_errors": "This kind of calculation missed its small check against measurements. In Si, r²SCAN binds neutral O 44% and neutral B 90% more strongly than measured, and neutral Au 53% more weakly, though measurements average over sites. A weaker check of sites, mostly against images of nitride alloys, passed with 9 of 10: in eight cases in GaN, AlN and diamond (four from one experiment) r²SCAN puts the solute on the observed side of the core, as its size alone would, and in GaN it picks the dislocation that gathers more Al, but not the one that gathers more Mg. Binding energies in other hosts, and the charge levels, are unchecked. In 15 repeats, a cell with 1.8 times the atoms changed r²SCAN's binding by 0.025 eV (3%) on average, and by up to 0.08 eV (20%) for a charged dopant in GaAs. In 5, a longer line changed it by 0.016 eV (1%) on average. In 29 random cases, two searches from different seeds, one twice as wide and neither with exchanges of atoms, gave main values within 0.05 eV in 25. For a vacancy and an interstitial in SiC they differed by 0.6 and 0.7 eV (19 and 66%). In 6 cases the energy at some charge differed by over 0.1 eV, so the other charges and the levels are less sure. On 67 bindings in 14 semiconductors, r²SCAN in VASP differed by 0.024 eV (2%) on average, and at most by 0.18 eV (43%), for Cu in InP. That leaves out five in which VASP ended in another spin state, and those in which it gave no value. In 58 tests of r²SCAN, PBEsol and RPBE on small cells, these settings gave forces within 0.5% of those at 600 eV with the default cores.", "charge": {"at_the_core": -1, "in_the_perfect_crystal": -1}, "binding_energy_eV": {"r²SCAN": 2.84, "HSE06": 2.78, "dielectric-dependent r²SCAN hybrid": 2.9}, "agreement": "All find attraction. They span 0.12 eV, or 4% of their mean size.", "by_charge": {"+3": {"r²SCAN at the core": "4 N at 2.09–2.54 Å, 0.0 μB, but not stable while the clean core is neutral, so the core itself may hold these carriers", "r²SCAN in the perfect crystal": "leaves holes in a band"}, "+2": {"r²SCAN at the core": "4 N + 2 Al at 2.21–2.76 Å, 1.0 μB, but not stable while the clean core is neutral, so the core itself may hold these carriers", "r²SCAN in the perfect crystal": "not calculated"}, "+1": {"r²SCAN at the core": "4 N + 2 Al at 2.31–2.75 Å, 0.0 μB", "r²SCAN in the perfect crystal": "4 N at 2.11–2.21 Å, 2.0 μB", "binding_eV": {"r²SCAN": 5.91, "HSE06": 6.44}}, "0": {"r²SCAN at the core": "5 N + 2 Al at 2.36–2.94 Å, 1.0 μB", "r²SCAN in the perfect crystal": "4 N at 2.14–2.23 Å, 1.0 μB", "binding_eV": {"r²SCAN": 3.8}}, "−1": {"r²SCAN at the core": "5 N + 1 Al at 2.36–2.88 Å, 0.0 μB", "r²SCAN in the perfect crystal": "4 N at 2.17–2.18 Å, 0.0 μB", "binding_eV": {"r²SCAN": 2.84, "HSE06": 2.78}}}, "charge_levels": {"about": "Transitions between the charges that count, in eV above the perfect crystal's valence edge, so with no shallow, hydrogen-like ones. HSE06 has only the charges that r²SCAN makes stable in or near its gap, at the core or in the crystal. The core's are given only within the window in which the clean core stays neutral, as judged by the clean array's bands and by opening or forming a bond to trap two carriers, with like trials of one. Here it's narrowed by a deeper trap, which separate runs found by relaxing a guest's charged form without the guest.", "r²SCAN": {"crystal's_gap": 4.91, "in_the_perfect_crystal": {"0/−1": 0.66}, "window": [1.14, 3.24], "at_the_core": {"+1/−1": 1.87}, "binding_eV_with_the_Fermi_level_at_the_window's_ends": [4.29, 2.84]}, "HSE06": {"crystal's_gap": 5.59, "in_the_perfect_crystal": {"+1/0": 0.31, "0/−1": 1.01}, "window": [1.78, 3.77], "at_the_core": {"+1/−1": 2.49}, "binding_eV_with_the_Fermi_level_at_the_window's_ends": [4.2, 2.78]}}, "by_place": {"about": "r²SCAN's binding at each unlike place that it relaxed, with the charge −1 there and in the perfect crystal.", "columns": ["x from the core's middle (Å)", "y", "the clean site's volume (% over the crystal's)", "nearest atoms", "binding (eV)"], "rows": [[0.9, -1.6, 18.8, "5 N + 1 Al at 2.36–2.88 Å", 2.84], [-2.6, -0.9, 4.7, "4 N at 2.25–2.42 Å", 2.45], [-0.1, -0.8, 11.7, "4 N + 2 Al at 2.16–2.59 Å", 1.31], [9.3, 9.9, 0.1, "4 N at 2.17–2.19 Å", 0.02, "between the dislocations"], [-2.0, 2.1, -10.1, "4 N + 1 Al at 2.09–2.56 Å", -0.71]]}, "structures_in_r²SCAN": {"about": "Of the main states. Atoms are given in Å from the guest, with z along the line, and at the core y normal to {1-100}. The crystal's nearest neighbours are 1.89 Å apart. A Löwdin charge depends on its basis, and suits only a comparison of the two places.", "clean_core": {"period_ang": 9.96, "in_9.96_ang_of_line": {"rings_of_3_4_5_or_7_atoms": {"4": 4}, "atoms_without_their_four_usual_neighbours": {"Al bonded to 3 N": 4, "N bonded to 3 Al": 4}}, "shortest_and_longest_bonds_ang": {"Al–N": [1.75, 2.12]}, "least_and_greatest_bond_angle_deg": [82, 162]}, "at_the_core": {"ang_from_the_core's_middle": 1.8, "clean_site's_Voronoi_volume_percent_over_the_crystal's": 18.8, "clean_site's_neighbours": {"N": 3}, "electron's_potential_energy_at_the_clean_site_over_the_far_atoms'_eV": -1.42, "nearest_atoms": "5 N + 1 Al at 2.36–2.88 Å", "ang_off_its_site": 0.44, "host_atoms_that_moved_over_0.3_bonds": 0, "Lowdin_charge_e": 1.54, "moment_added_to_the_cell_muB": 0.0, "charge_correction_eV": 0.06, "atoms": ["Cd 0.00 0.00 0.00", "N 2.21 0.83 -0.03", "N 0.62 -2.12 -0.84", "N 0.76 -0.09 2.26", "N -1.30 0.68 -1.91", "N -2.44 -0.30 0.61", "Al 2.07 0.62 -1.91", "Al -2.68 -0.27 -1.25", "Al 0.65 -1.97 2.30", "Al -0.98 -2.94 -0.54", "N -1.07 2.95 -0.44", "N 0.76 -0.38 -3.14", "Al -0.37 0.97 3.11", "N -0.88 -2.90 1.37"]}, "in_the_perfect_crystal": {"nearest_atoms": "4 N at 2.17–2.18 Å", "ang_off_its_site": 0.0, "host_atoms_that_moved_over_0.3_bonds": 0, "Lowdin_charge_e": 1.56, "moment_added_to_the_cell_muB": 0.0, "charge_correction_eV": 0.07, "atoms": ["Cd 0.00 0.00 0.00", "N -1.78 -1.03 -0.69", "N 0.00 2.05 -0.69", "N 1.78 -1.03 -0.69", "N 0.00 0.00 2.18", "N 0.00 0.00 -3.09", "Al -1.57 -0.90 2.52", "Al 0.00 1.81 2.52", "Al 1.57 -0.90 2.52", "Al 0.00 1.82 -2.53", "Al -1.58 -0.91 -2.53", "Al 1.58 -0.91 -2.53", "Al -3.14 -0.01 -0.02", "Al -1.58 -2.71 -0.02", "Al 1.58 -2.71 -0.02", "Al -1.56 2.73 -0.02", "Al 3.14 -0.01 -0.02", "Al 1.56 2.73 -0.02"]}}, "run_times": ["r²SCAN relaxation of the host alone in the dipole's cell, with a search for lower electronic states, in our DFT code (672 atoms): 553 s on 16 vCPUs (AMD EPYC).", "a search of a defect's sites and shapes, with the learned potential PET-MAD, 2 runs (672 atoms): 283 to 501 s each on 16 vCPUs (AMD EPYC).", "r²SCAN relaxation of the defect in the dipole's cell, with a search for lower electronic states, in our DFT code, 23 runs (672 atoms): 23 to 179 s each on one H100.", "relaxations with a learned potential, and not DFT, 9 runs (672 atoms): 5 to 39 s each on one shared H100.", "r²SCAN relaxation of the host after the guest has left, in the dipole's cell, with a search for lower electronic states, in our DFT code, 9 runs (672 atoms): 23 to 54 s each on one H100.", "HSE06 single point of the defect in the dipole's cell, with a search for lower electronic states, in our DFT code, 4 runs (672 atoms): 38 to 52 s each on one H100.", "HSE06 single point of the host alone in the dipole's cell, with a search for lower electronic states, in our DFT code (672 atoms): 37 s on one H200.", "r²SCAN relaxation of carriers that the clean core traps, in the dipole's cell, with a search for lower electronic states, in our DFT code, 11 runs (672 atoms): 645 to 8,561 s each on 16 vCPUs (AMD EPYC, Intel Xeon).", "r²SCAN relaxation of the host after the guest has left, in the dipole's cell, with a search for lower electronic states, in our DFT code, 3 runs (672 atoms): 529 to 1,340 s each on 16 vCPUs (AMD EPYC, Intel Xeon).", "HSE06 single point of carriers that the clean core traps, in the dipole's cell, with a search for lower electronic states, in our DFT code, 4 runs (672 atoms): 1,423 to 1,816 s each on 32 vCPUs (AMD EPYC 9755, Intel Xeon).", "dielectric-dependent r²SCAN hybrid single point of the defect in the dipole's cell, with a search for lower electronic states, in our DFT code (672 atoms): 53 s on one H100.", "dielectric-dependent r²SCAN hybrid single point of the host alone in the dipole's cell, with a search for lower electronic states, in our DFT code (672 atoms): 53 s on one H200.", "r²SCAN relaxation of the host alone in the perfect supercell, with a search for lower electronic states, in our DFT code (672 atoms): 371 s on 16 vCPUs (AMD EPYC).", "r²SCAN relaxation of the defect in the perfect supercell, with a search for lower electronic states, in our DFT code, 6 runs (672 atoms): 23 to 161 s each on one H100.", "HSE06 single point of the defect in the perfect supercell, with a search for lower electronic states, in our DFT code, 3 runs (672 atoms): 40 to 87 s each on one H100.", "HSE06 single point of the host alone in the perfect supercell, with a search for lower electronic states, in our DFT code (672 atoms): 45 s on one H200.", "dielectric-dependent r²SCAN hybrid single point of the defect in the perfect supercell, with a search for lower electronic states, in our DFT code (672 atoms): 55 s on one H100.", "dielectric-dependent r²SCAN hybrid single point of the host alone in the perfect supercell, with a search for lower electronic states, in our DFT code (672 atoms): 54 s on one H200."]}